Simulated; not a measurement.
{"formula": "Sc5Rh6Au", "space_group": "Immm", "property": "optical response and colour of a metal", "method": {"name": "r²SCAN", "program": "dft", "known_error": "In our tests on 21 metals, its reflectance near 633 nm missed the measured one by 4 percentage points in the median, but by 19 to 28 in copper, TiN and AuAl₂, and in an earlier test by 38 in VN."}, "notes": ["The spectrum is that of independent particles, without local fields or spin–orbit coupling. The free electrons' damping isn't calculated, but taken as 0.1 eV. The transitions between bands are smeared by 0.1 eV, and their lifetimes, which would smooth peaks and dips, are left out.", "A reflectance is a flat surface's at normal incidence, and the colour is that of its mirror reflection in daylight. They and ε are means over polarisations. The film is free-standing and has that mean ε, and the sunlight is AM1.5G. The sphere is far smaller than the wavelength, and a value for a range is a mean over photon energy. The dip is the lowest clear local minimum from 390 to 750 nm, and its place is only rough.", "The lowest plasmon is taken as the first energy at which ε₁ rises through zero with an ε₂ under 2, or under 5 if that zero is sharp. The strongest peak of energy loss can lie far higher. Over 8 eV ε₁ often grazes zero, so the plasmon can be many eV wide, and another zero could have counted. Its energy hasn't been tested against measurement."], "values": {"unscreened_plasma_energy_of_free_electrons_eV": 4.06, "least_unscreened_plasma_energy_over_polarisations_eV": 3.68, "polarisation_of_plasmon_and_onset": "along a", "lowest_plasmon_eV": 10.62, "interband_onset_eV": null, "reflectance_percent": {"450 nm": 40, "550 nm": 45, "633 nm": 51, "650 nm": 53}, "permittivity_at_633_nm": {"ε1": -2.3, "ε2": 14}, "dip_in_reflectance": {"wavelength_nm": 410, "reflectance_percent": 39}, "interband_ε2": {"0.5 eV": 55, "0.75 eV": 42, "1 eV": 40, "1.25 eV": 36, "1.5 eV": 27, "2 eV": 14, "3 eV": 12, "5 eV": 13}, "plasmonic_quality_−ε1/ε2_at_633_nm": 0.16, "colour_CIELAB": {"L*": 74, "a*": 2, "b*": 6, "C*": 7}, "sunlight_absorbed_by_an_opaque_piece_percent": 44, "daylight_through_a_10_nm_film_percent": 33, "width_of_hyperbolic_range_eV": 0.0, "absorption_of_a_small_sphere_in_water_um2_per_um3": {"400 to 700 nm": 17, "700 to 1350 nm": 5.0}, "mean_interband_ε2_from_800_to_2500_nm": 39}, "structure": {"cell": {"a": 4.458, "b": 6.526, "c": 13.378}, "sites": [["Sc", "2a", 0, 0, 0], ["Sc", "4i", 0, 0, 0.3502], ["Sc", "4j", 0.5, 0, 0.1736], ["Rh", "4h", 0, 0.272, 0.5], ["Rh", "8l", 0, 0.2419, 0.1694], ["Au", "2d", 0.5, 0, 0.5]], "relaxed_in": "r²SCAN", "starting_structure": "a guess, made by putting other elements into another crystal's structure, and relaxing or resizing it with learned potentials"}, "ground_state": {"method": "r²SCAN", "program": "dft", "energy_above_hull_meV_per_atom": 0, "magnetic_order": "none"}, "notes_on_the_results": {"notes": ["The free electrons' plasma energy is 4.06 eV (4.4 along a, 4.0 along b and 3.7 along c). The plasmon is given for light polarised along a, where the crystal conducts best. That polarisation's ε₁ first rises through zero at 2.02 eV, but with an ε₂ of 13 that is too damped to count as a plasmon. The lowest zero that is sharp, or has little loss, is the plasmon at 10.62 eV.", "Up to 8 eV, the mean ε₂ of the transitions between bands has a local peak of 20 at 4.4 eV. For light polarised along a, the ε₂ of the transitions between bands is already over 1 at 0.3 eV, the lowest energy that is looked at, so no onset is given. A clear window, in which it stays under 1 just above the plasmon, is looked for only where the plasmon lies under 5 eV.", "At 633 nm, depending on the polarisation, it reflects 48% along a, 54% along b and 52% along c, a contrast of 6 points.", "The absorption of a small sphere of it in water has no strong, clear peak between 0.5 and 5 eV, but rises to 40 μm² per μm³ by 5 eV. The sphere's plasmon needs ε₁ near −3.5 and a small ε₂.", "From 0.76 eV to 1.13 eV, ε₁ is negative for one polarisation and positive for another, and that is the widest of several such stretches. But to count as hyperbolic it has to be larger in size than ε₂ in both, and no such range is 0.05 eV wide. Within that stretch it comes nearest at 0.91 eV, where ε is −4.7 + 36i along a, −2.3 + 44i along b and 5.5 + 46i along c."]}, "run_times": {"this_property": ["r²SCAN single point with independent-particle optics (12 atoms, 320 k-points, 160-point k-mesh for the optics, 203 bands, k·p interpolation between the k-points): 3.0 min on 4 vCPUs (AMD EPYC)."]}}